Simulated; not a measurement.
{"formula": "Re4Si7", "space_group": "Cm", "property": "each d shell's own U and V, and the gap and moments with them", "method": {"name": "linear response for U and V, starting from the crystal as relaxed in r²SCAN", "program": "dft", "settings": {"element": "Re"}, "run_in": "PBEsol+U", "as_run": ["The DFT code calculated U by linear response in PBEsol, without spin and with no atom moved, and repeated that until U was self-consistent."], "by_quantity": ["band gap: PBEsol with its own U and V; with U alone"], "in_general": "U, the repulsion within a d shell, and V, that with the ligands' p shells, come from their occupations' response to shifted levels, self-consistently in PBEsol, on the ground state's structure and magnetic order. A U belongs to its functional and orbitals, here the 2+ ions'. Gaps missed measured ones by 0.7 eV on average. A 3d oxide's valence top can be falsely O p, as in LiCoO₂. The DFT code calculates the states, their responses and each U and V. Our own scripts take means, gaps and orbitals' shares from its outputs, and the middle of any V that it gives only as a range.", "caveats": ["A U is meant for localised electrons, and where the d bands are wide, as in most alloys, it may make a gap or a moment worse. Our tests against measured gaps had only oxides, chalcogenides and halides.", "U and V are calculated, but the orbitals on which they act were chosen here partly for giving gaps nearer to some measured ones, perhaps including this crystal's.", "The semiconductor called ReSi₂ lacks an eighth of that Si. This is Re₄Si₇, with those vacancies ordered."]}, "notes": ["A U is meant for localised electrons, and where the d bands are wide, as in most alloys, it may make a gap or a moment worse. Our tests against measured gaps had only oxides, chalcogenides and halides."], "structure": {"cell": {"a": 23.149, "b": 3.141, "c": 8.287, "beta": 92.82}, "sites": [["Re", "2a", 0, 0, 0], ["Re", "2a", 0.1161, 0, 0.8585], ["Re", "2a", 0.2455, 0, 0.7395], ["Re", "2a", 0.3711, 0, 0.6078], ["Re", "2a", 0.4972, 0, 0.4774], ["Re", "2a", 0.6223, 0, 0.3676], ["Re", "2a", 0.7462, 0, 0.2566], ["Re", "2a", 0.8706, 0, 0.1137], ["Si", "2a", 0.0381, 0, 0.2838], ["Si", "2a", 0.0774, 0, 0.5743], ["Si", "2a", 0.1728, 0, 0.1298], ["Si", "2a", 0.2035, 0, 0.4497], ["Si", "2a", 0.3287, 0, 0.3127], ["Si", "2a", 0.3414, 0, 0.8926], ["Si", "2a", 0.4528, 0, 0.1852], ["Si", "2a", 0.5301, 0, 0.7793], ["Si", "2a", 0.5823, 0, 0.0718], ["Si", "2a", 0.6634, 0, 0.6761], ["Si", "2a", 0.7597, 0, 0.9702], ["Si", "2a", 0.7896, 0, 0.5454], ["Si", "2a", 0.9157, 0, 0.4161], ["Si", "2a", 0.9227, 0, 0.797]], "relaxed_in": "r²SCAN", "starting_structure": "a calculated one from the Materials Project"}, "values": {"mean_U_by_linear_response_in_eV": 3.74, "mean_V_to_the_ligands_by_linear_response_in_eV": null, "band_gap_by_PBEsol+U+V_in_eV": "0.4 (with U alone)", "largest_moment_of_an_atom_by_PBEsol+U+V_in_μB": "0 (with U alone)", "d_share_of_the_valence-band_top_by_PBEsol+U+V_in_%": "96 (with U alone)"}, "notes_on_the_results": {"notes": ["The DFT code calculated U by linear response in PBEsol, without spin and with no atom moved, and repeated that until U was self-consistent.", "U: Re1 3.73, Re2 3.76, Re3 3.71, Re4 3.70, Re5 3.74, Re6 3.83, Re7 3.72 and Re8 3.73 eV. The term between neighbours, V, is calculated here only for bonds to C, N, P, As, Sb, O, S, Se, Te, F, Cl, Br or I, and these atoms have none.", "Raising the d levels of one Re atom drives electrons out of its shell at 0.675 per eV with the potential held, and at 0.191 once the other electrons have responded, on average over the Re atoms. U is roughly the difference of those two rates' reciprocals.", "Occupations of the natural d orbitals, out of 1: Re1, 6.14 electrons, 0.71, 0.67 × 2, 0.55, 0.46 of each spin; Re2, 6.10 electrons, 0.72, 0.70, 0.65, 0.52, 0.46 of each spin; Re3, 6.10 electrons, 0.72, 0.69, 0.65, 0.54, 0.45 of each spin. The other atoms' are left out.", "Band gap: U gives 0.40 eV, and plain PBEsol gives none.", "Within 0.3 eV of the k-mesh's band edges, the valence band is 96% Re d, and the conduction band 37% Re d and 63% other orbitals. Here d is counted on the 2+ ions' orbitals, and the other orbitals are all the rest, such as s bands and the other cations' empty shells."]}, "run_times": {"this_calculation": ["PBEsol+U self-consistent Hubbard parameters by DFPT with ground states and bands (22 atoms, 24 k-points, 3-point q-mesh): 3.9 min on 32 vCPUs (AMD EPYC)."]}}